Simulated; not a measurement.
{"formula": "Rb3In2Bi3", "space_group": "Cmcm", "property": "relaxed structure and formation energy", "method": {"name": "r²SCAN+rVV10", "program": "our DFT code"}, "notes": ["A learned potential took the relaxation's first steps, and DFT finished it. No distortion of lower symmetry was looked for, except any that an order of spins or orbitals brings, so the crystal may be unstable against one.", "The hull is built from a list of measured and predicted phases of these elements, in the same method. Most of those were relaxed by a learned potential and then loosely by DFT, which in a few left the potential's cell as it was.", "Without spin–orbit coupling, which lowers free atoms of Tl, Pb, Bi and Po, the cohesive energy is too high.", "A label such as Rb1 counts that element's sites, in the structure's order.", "The formation energy is relative to bcc Rb, fcc In and rhombohedral Bi.", "Our list of phases has no other structure of this formula, so none was compared."], "caution": "Some of these results are doubtful; see the notes after them.", "values": {"formation_energy_eV_per_atom": -0.427, "energy_above_hull_meV_per_atom": 14, "cohesive_energy_eV_per_atom": 2.36, "band_gap_eV": 0.0, "states_at_fermi_level_per_eV_per_atom": 0.06, "unenhanced_sommerfeld_coefficient_mJ_per_K2_per_mol_of_atoms": 0.14, "density_g_per_cm3": 6.05, "volume_Å3_per_atom": 38.21, "magnetic_order": "none", "formation_energy_with_spin_orbit_eV_per_atom": -0.441, "band_gap_with_spin_orbit_eV": 0.0, "states_at_fermi_level_with_spin_orbit_per_eV_per_atom": 0.05, "dimensions_of_bonding": 3, "is_polar": false, "nearest_neighbours_Å": {"In–Bi": 3.02, "Rb–Bi": 3.49}, "neighbours": {"Rb1": "5 Bi (2 at 3.49, 2 at 3.75 and 1 at 4.38 Å), 4 In at 3.87 Å and 4 Rb at 4.60 Å", "Rb2": "6 Bi (2 at 3.71, 2 at 3.77 and 2 at 3.92 Å), 4 In (2 at 3.78, 1 at 4.32 and 1 at 4.36 Å) and 3 Rb (1 at 4.16 and 2 at 4.60 Å) [1 more Bi at 4.51 Å]", "In": "4 Bi (2 at 3.02 and 2 at 3.06 Å), 6 Rb at 3.78 to 4.36 Å and 2 In at 4.11 Å", "Bi1": "2 In at 3.02 Å (122° apart) and 7 Rb (4 at 3.71, 2 at 3.75 and 1 at 4.38 Å)", "Bi2": "3 In (1 at 3.02 and 2 at 3.06 Å) and 5 Rb (1 at 3.49, 2 at 3.77 and 2 at 3.92 Å) [1 more Rb at 4.51 Å]"}, "lowest_mixture_of_other_formulas": [{"formula": "RbInBi", "space_group": "C2/m", "share_of_atoms": 0.75, "formation_energy_eV_per_atom": -0.426, "structure_is_by_analogy": true}, {"formula": "RbBi", "space_group": "P2_1/c", "share_of_atoms": 0.25, "formation_energy_eV_per_atom": -0.483, "structure_is_from": "the Materials Project"}], "energy_above_that_mixture_meV_per_atom": 14}, "structure": {"cell": {"a": 4.997, "b": 14.362, "c": 17.04}, "sites": [["Rb", "4c", 0, 0.1477, 0.25], ["Rb", "8f", 0, 0.4366, 0.1099], ["In", "8f", 0, 0.2602, 0.5952], ["Bi", "4c", 0, 0.8424, 0.25], ["Bi", "8f", 0, 0.1323, 0.0454]], "relaxed_in": "r²SCAN+rVV10", "before_relaxation": {"source": "a calculated one from the Alexandria database", "space_group": "Cmcm", "cell": {"a": 5.198, "b": 14.391, "c": 17.314}, "sites": [["Rb", "4c", 0, 0.1471, 0.25], ["Rb", "8f", 0, 0.4308, 0.1129], ["In", "8f", 0, 0.2667, 0.5936], ["Bi", "4c", 0, 0.8365, 0.25], ["Bi", "8f", 0, 0.1285, 0.0423]]}}, "notes_on_the_results": {"notes": ["The values with spin–orbit coupling rest on a further run, with no atom moved. All the others leave it out. In our tests on six compounds, our DFT code and VASP differed by 0.01 eV per atom on average in the coupling's effect on the formation energy. The coupling's change in the states at the Fermi level is only rough, above all near a band's edge, since its tetrahedra aren't corrected for the bands' curvature. The states vary steeply with energy near the Fermi level, so their average can be far from the density at that level itself.", "The states at the Fermi level are averaged over about 0.1 eV. Its bands overlap so little that this average may be what gives it most of them, so they and the Sommerfeld coefficient are only rough.", "The relaxed crystal is itself among the listed phases, one from Alexandria.", "No moments survive from a start with parallel spins.", "It has no gap, as the valence and conduction bands overlap, by at least 0.03 eV.", "With spin–orbit coupling any gap is at most 0.04 eV.", "Its bands, in r²SCAN+rVV10, touch or overlap only slightly, and that functional can close a real gap."], "on_the_method": {"known_error": "On compounds with a large volume per atom in our tests, it missed measured formation enthalpies by 0.06 eV per atom and volumes by 1.7% on average. Its competing phases and elements may have used any of our builds. Put on one zero, their energies agreed within 0.13 meV per atom in nine of ten, but about one magnetic run in fifty ended in another state."}}, "run_times": {"relaxation_and_ground_state": ["The learned potential PET-MAD, first guess at the structure, which DFT may not use (16 atoms): 16 s on 4 vCPUs (AMD EPYC).", "Our DFT code, r²SCAN+rVV10 single point, 2 runs (16 atoms): 12 s (54 k-points, light settings) and 18 s (20 k-points, spin-polarised) on 4 vCPUs (AMD EPYC).", "Our DFT code, r²SCAN+rVV10 single point (16 atoms, 54 k-points, spin-polarised, light settings): 10 s on 16 vCPUs (AMD EPYC).", "Our DFT code, r²SCAN+rVV10 relaxation, 2 runs (16 atoms): 13 s (180 k-points, 2 steps) and 27 s (80 k-points, 8 steps) on 16 vCPUs.", "Our DFT code, r²SCAN+rVV10 single point with band energies, 3 runs (16 atoms, 80 k-points): from 6 s (bands at 7 k-points) to 21 s (bands at 119 k-points) on 16 vCPUs, summing to 41 s.", "Our DFT code, r²SCAN+rVV10 single point with density of states (16 atoms, 48 k-points, 384-point k-mesh for the density of states): 41 s on 16 vCPUs (Intel Xeon).", "Our DFT code, r²SCAN+rVV10+SOC single point with density of states (16 atoms, 48 k-points, 384-point k-mesh for the density of states): 9.1 min on 16 vCPUs (Intel Xeon).", "Our DFT code, r²SCAN+rVV10+SOC single point with band energies (16 atoms, 48 k-points, bands at 11 k-points): 34 s on 16 vCPUs (Intel Xeon).", "Together these used 3.2 vCPU-hours."]}}